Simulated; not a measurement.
{"formula": "Sr3Fe2NbO9", "space_group": "P-3m1", "property": "plasma frequency and Fermi velocity", "method": {"name": "r²SCAN+U (U = 2.5 eV on Fe)", "program": "The DFT code and BoltzTraP2 26.3.1", "known_error": "In our tests on 28 metals, its plasma frequencies missed the measured ones by 13% in the median and were mostly too high, most of all in the magnets Fe and FeSn, at 1.7 and 2.6 times the measured."}, "notes": ["BoltzTraP2 interpolated the bands from 394 irreducible k-points. The sums over the Fermi surface are at 300 K, without spin–orbit coupling. The plasma frequency is Drude's, unscreened. All electrons are taken to have one mean free path λ, which isn't calculated. Correlations that make electrons heavier are left out.", "These figures depend on the U, and this method can leave a real Mott insulator metallic.", "These are the figures of the magnetic order that is given, and can change much with that order.", "The remaining notes are on the crystal's structure and ground state.", "r²SCAN+U can choose the wrong magnetic order, or give one to a crystal that really has none."], "caution": "Some of these results are doubtful; see the notes after them.", "values": {"plasma_frequency_eV": 1.2, "rms_fermi_velocity_1e5_m_per_s": 2.91, "resistivity_times_mean_free_path_1e-16_ohm_m2": 108, "lowest_plasma_frequency_eV": 1.01, "highest_plasma_frequency_eV": 1.28, "resistivity_times_mean_free_path_along_best_axis_1e-16_ohm_m2": 98.7, "resistivity_times_mean_free_path_along_worst_axis_1e-16_ohm_m2": 131, "spin_polarisation_of_current_percent": 100}, "structure": {"cell": {"a": 5.559, "c": 6.838}, "sites": [["Sr", "1a", 0, 0, 0], ["Sr", "2d", "1/3", "2/3", 0.3216], ["Fe", "2d", "1/3", "2/3", 0.8391], ["Nb", "1b", 0, 0, 0.5], ["O", "3e", 0.5, 0, 0], ["O", "6i", 0.1668, 0.8332, 0.667]], "relaxed_in": "r²SCAN+U (U = 2.5 eV on Fe)", "starting_structure": "a calculated one from the Alexandria database"}, "ground_state": {"method": "r²SCAN+U", "program": "dft", "energy_above_hull_meV_per_atom": 13, "magnetic_order": "ferromagnetic", "kind_of_order_is_decided_in_this_method": false}, "notes_on_the_results": {"notes": ["The plasma frequency is 1.28 eV in the ab plane and 1.01 along c, with a root mean square of 1.20.", "The resistivity times λ is 98.7 × 10⁻¹⁶ Ω m² in the ab plane and 131 along c, with a harmonic mean of 108.", "The mean plasma frequency is 1.20 eV for the majority spin and 0.00 eV for the minority spin, which add in squares. In these sums the two spins have 0.08 and 0.00 states per eV and atom. With one relaxation time, the current's spin polarisation is 100%, in favour of the majority spin.", "In this method it has few carriers, whose number rests on a slight overlap of the bands, so these figures are only rough.", "The remaining notes are on the crystal's structure and ground state.", "The magnetic order is undecided, since the lowest states are too close to rank with confidence.", "The Fe ions lie on a symmetry axis and, by a rough count from the net moment, may have their d level partly filled, and no run started from a Jahn–Teller distortion that alternates from ion to ion. So r²SCAN+U could have missed a gap that needs such a distortion, or an order of the orbitals or charges.", "The crystal comes out as a metal with its U, which suits insulators: a U favours moments, and an order of charges or orbitals that would open a gap can be missed."]}, "run_times": {"this_property": ["r²SCAN+U single point with band energies, 5 runs (15 atoms, 1,152 k-points, spin-polarised): from 35 s (bands at 60 k-points) to 51 s (bands at 320 k-points) on 16 vCPUs (AMD EPYC), summing to 3.7 min.", "BoltzTraP2, band interpolation and Boltzmann transport, 3 runs (15 atoms, 2 bands): from 2 s (60 irreducible k-points) to 4 s (394 irreducible k-points) on 4 vCPUs, summing to 8 s.", "Together these used 59 vCPU-minutes."]}}